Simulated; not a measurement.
{"formula": "Al4Sb3As", "space_group": "P-43m", "property": "Seebeck coefficient against doping and temperature", "of": {"carriers": "holes"}, "method": {"name": "Boltzmann equation at a constant relaxation time, on HSE06's bands with spin–orbit coupling, as our own script fitted them to its levels and r²SCAN's", "program": "The DFT code and BoltzTraP2 26.3.1", "known_error": "In our tests on 16 doped crystals with gaps under 1 eV in r²SCAN, it missed 66 measured coefficients by 20 μV/K in the median, and nine in ten by under 70."}, "notes": ["BoltzTraP2 interpolated the bands from 91 k-points that symmetry leaves distinct, and misses further points near the edges by about 1 meV.", "Each mass is that of one parabolic band with as many holes and the same conductivity or Seebeck coefficient.", "While one sign of carrier conducts, the coefficient depends on how the relaxation time changes with energy, and not on its length. The second set of values has scattering in proportion to the density of states, which in doped crystals missed measurements by more, nearly always falling short, and sometimes had the wrong sign.", "Doping only moves the Fermi level in the static crystal's bands, which is crude at 10²¹ per cm³. Phonon drag and polarons are left out, and whether the crystal can be so doped or so heated isn't calculated.", "The remaining notes are on the crystal's structure and ground state.", "Without spin–orbit coupling, a narrow gap in r²SCAN+rVV10 of a compound of Sb, Te, Hg or Tl can be too wide as well as too narrow.", "With spin–orbit coupling a gap in r²SCAN+rVV10 is usually too narrow, so it needn't be nearer the real one than the gap without."], "caution": "Some of these results are doubtful; see the notes after them.", "structure": {"cell": {"a": 6.035}, "sites": [["Al", "4e", 0.2402, 0.2402, 0.2402], ["Sb", "3c", 0, 0.5, 0.5], ["As", "1a", 0, 0, 0]], "relaxed_in": "r²SCAN+rVV10", "starting_structure": "an ordered model of a disordered alloy, made by putting other elements into a structure from the Materials Project or the Crystallography Open Database and relaxing it with the learned potential PET-OMat"}, "values": {"net_doping_per_cm3": [1e+18, 1e+19, 1e+20, 1e+21], "seebeck_coefficient_microvolt_per_K": {"300 K": [440, 247, 94, 31], "600 K": [541, 345, 168, 63], "900 K": [606, 410, 224, 94]}, "seebeck_coefficient_with_scattering_by_density_of_states_microvolt_per_K": {"300 K": [381, 193, 52, 6], "600 K": [475, 279, 106, 17], "900 K": [528, 335, 151, 32]}, "conductivity_over_relaxation_time_1e18_per_ohm_m_s": {"300 K": [0.068, 0.68, 6.2, 47], "600 K": [0.062, 0.62, 5.9, 46], "900 K": [0.057, 0.57, 5.5, 45]}, "undoped_seebeck_coefficient_microvolt_per_K": {"600 K": -367, "900 K": -224}, "undoped_seebeck_coefficient_with_scattering_by_density_of_states_microvolt_per_K": {"600 K": -916, "900 K": -584}, "undoped_conductivity_over_relaxation_time_1e18_per_ohm_m_s": {"600 K": 2.2e-05, "900 K": 0.0024}, "undoped_carriers_of_each_sign_per_cm3": {"600 K": 120000000000000.0, "900 K": 1.4e+16}, "fermi_level_below_the_valence_band_top_eV": {"300 K": [-0.07, 0.0, 0.11, 0.39], "600 K": [-0.19, -0.07, 0.08, 0.38], "900 K": [-0.34, -0.16, 0.04, 0.36]}, "conductivity_mass_in_electron_masses": {"300 K": [0.41, 0.42, 0.45, 0.6], "600 K": [0.45, 0.45, 0.48, 0.61], "900 K": [0.49, 0.49, 0.51, 0.63]}, "seebeck_mass_in_electron_masses": {"300 K": [0.66, 0.66, 0.72, 1.0], "600 K": [0.72, 0.73, 0.78, 1.1], "900 K": [0.8, 0.81, 0.85, 1.1]}, "highest_power_factor_over_relaxation_time_1e10_W_per_m_K2_s": {"300 K": 5.6, "600 K": 18, "900 K": 40}, "doping_at_that_power_factor_per_cm3": {"300 K": 6e+19, "600 K": 5e+20, "900 K": 1e+21}, "seebeck_coefficient_at_that_power_factor_microvolt_per_K": {"300 K": 120, "600 K": 85, "900 K": 94}, "with_a_coefficient_of_at_least_100_microvolt_per_K": {"highest_power_factor_over_relaxation_time_1e10_W_per_m_K2_s": {"600 K": 18, "900 K": 39}, "doping_at_that_power_factor_per_cm3": {"600 K": 3e+20, "900 K": 8e+20}, "seebeck_coefficient_at_that_power_factor_microvolt_per_K": {"600 K": 100, "900 K": 102}}, "gap_of_these_bands_eV": 1.23}, "ground_state": {"method": "r²SCAN+rVV10", "program": "dft", "energy_above_hull_meV_per_atom": 25, "magnetic_order": "none"}, "notes_on_the_results": {"notes": ["The bands are r²SCAN's, corrected by a fit to HSE06's own levels at 44 k-points. Near the edges the fit misses a point that is left out of it by about 1 meV, on average.", "The bands have a gap of 1.23 eV, against a gap of 0.99 eV in r²SCAN with spin–orbit coupling.", "Within 0.3 eV of their top, the valence bands have maxima at Γ (one valley, shared by 2 bands).", "The undoped values hang on the gap, and the coefficient above all on the assumption that electrons and holes have the same relaxation time. At 600 and 900 K they hold only for a perfect crystal, since a real one's defects can outnumber so few carriers. At 600 K the coefficient can be tens of μV/K off, since the sums count no state over 18 kT from the Fermi level. At 300 K the gap is too wide for the sums to give them.", "The highest power factor is sought among the dopings of 10¹⁷ to 10²¹ per cm³ that give the coefficient the carriers' own sign, and leave the Fermi level within 0.5 eV of the gap. At 900 K it is still rising at one of those limits. At 600 and 900 K its coefficient is under 100 μV/K in size, so the carriers' own conduction of heat would leave a poor thermoelectric."]}, "run_times": {"this_property": ["r²SCAN single point, 2 runs (8 atoms): 6 s (54 k-points) and 7 s (256 k-points) on 4 vCPUs (AMD EPYC).", "r²SCAN single point with band energies, 2 runs (8 atoms, 54 k-points): 5 s (bands at 4 k-points) and 6 s (bands at 19 k-points) on 4 vCPUs (AMD EPYC).", "r²SCAN+SOC single point with band energies, 3 runs (8 atoms, 54 k-points): from 7 s (bands at 19 k-points) to 11 s (bands at 51 k-points) on 16 vCPUs (AMD EPYC), summing to 29 s.", "r²SCAN+SOC single point with band energies, 2 runs (8 atoms, 54 k-points): 9 s (bands at 2 k-points) and 12 s (bands at 4 k-points) on 4 vCPUs (AMD EPYC).", "Gaussian-process model of a hybrid's correction to the bands, 3 runs: 1 to 2 s each on 4 vCPUs, summing to 5 s.", "HSE06+SOC single point with band energies, 2 runs (8 atoms, 3×3×3 k-mesh, light settings): 2.2 min (bands at 22 k-points) and 3.7 min (bands at 18 k-points) on 16 vCPUs (AMD EPYC).", "BoltzTraP2, band interpolation and Boltzmann transport (8 atoms, 20 bands, 91 irreducible k-points): 12 s on 4 vCPUs (AMD EPYC).", "BoltzTraP2, band interpolation and search for valleys (8 atoms, 20 bands, 91 irreducible k-points): 7 s on 4 vCPUs (AMD EPYC).", "Together these used 1.8 vCPU-hours."]}}